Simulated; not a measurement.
{"material": "amorphous Si₆₁Al₃₉ oxynitride with 17% N", "nominal_atomic_percent": {"Al": 14.64, "N": 10.62, "O": 51.84, "Si": 22.9}, "how_its_cells_were_made": "The learned potential PET-MAD-S 1.6 cooled 6 melts of about 100 atoms (starting temperature 3800 to 4400 K) at 83 to 97 K/ps, with its pressure corrected to DFT's, to 45% of their starting temperature, and then to 300 K in a few ps. VASP, in r²SCAN+rVV10 without spin, then relaxed each glass's atoms and volume at 0 K. Springs kept the hot anions from pairing. So fast a quench leaves more disorder than a real glass has, and the composition may really crystallise or unmix.", "cell": "Number 5 of 6. One cell's values scatter about the glass's.", "atoms_in_the_cell": {"Al": 14, "N": 10, "O": 50, "Si": 22}, "structure": {"method": "A learned potential's quench, last relaxed in r²SCAN+rVV10 by our DFT code.", "cubic_cell_side_angstrom": 10.919, "positions_angstrom": {"Al": [[6.51, 0.48, 10.72], [1.62, 9.82, 7.37], [5.76, 8.43, 4.18], [6.57, 8.31, 7.22], [8.47, 6.69, 8.42], [5.17, 8.71, 1.45], [0.58, 6.54, 2.81], [9.48, 5.58, 5.91], [3.54, 10.55, 3.7], [0.4, 4.55, 0.23], [5.97, 3.94, 3.01], [2.92, 5.62, 9.53], [3.16, 0.65, 9.52], [2.37, 2.7, 0.22]], "N": [[0.16, 6.37, 0.84], [7.55, 3.1, 3.09], [6.25, 10.13, 7.25], [2.79, 10.05, 8.72], [3.67, 9.29, 0.45], [2.28, 7.34, 9.9], [4.28, 0.68, 2.4], [4.24, 8.69, 3.18], [2.46, 0.69, 0.36], [1.7, 7.35, 4.15]], "O": [[0.38, 4.84, 3.3], [2.94, 2.36, 6.71], [0.6, 2.83, 0.7], [1.39, 0.31, 6.25], [5.93, 10.22, 0.97], [9.08, 7.15, 9.95], [8.31, 6.23, 1.37], [10.24, 7.75, 3.04], [7.61, 10.85, 9.52], [10.42, 8.59, 5.66], [4.79, 0.72, 10.27], [6.33, 10.29, 4.49], [6.03, 7.32, 0.37], [4.7, 8.21, 9.13], [8.29, 1.26, 4.94], [2.99, 2.41, 9.29], [10.54, 2.34, 3.15], [0.03, 9.42, 8.05], [6.69, 6.97, 8.57], [0.23, 6.1, 6.0], [6.62, 7.97, 2.65], [4.66, 3.17, 3.73], [9.13, 2.06, 1.01], [2.2, 7.26, 1.77], [8.88, 10.69, 7.1], [2.03, 9.83, 2.74], [5.92, 5.47, 2.29], [5.45, 1.43, 5.9], [3.99, 10.25, 5.39], [0.15, 0.34, 1.63], [8.64, 9.5, 4.23], [6.63, 1.96, 0.74], [3.04, 3.05, 1.79], [4.65, 5.62, 9.87], [2.05, 4.48, 10.6], [9.67, 4.64, 10.63], [0.84, 9.1, 0.47], [5.08, 3.32, 7.72], [8.47, 8.21, 7.42], [9.45, 3.87, 4.97], [8.67, 6.77, 4.87], [5.99, 7.75, 5.71], [2.84, 4.75, 8.02], [1.98, 8.25, 6.67], [7.25, 1.77, 7.73], [7.88, 0.45, 2.54], [0.92, 2.91, 5.28], [2.7, 1.4, 4.17], [8.82, 5.37, 7.45], [7.0, 3.49, 5.74]], "Si": [[9.42, 8.09, 4.34], [1.06, 7.44, 5.68], [9.7, 9.29, 7.12], [5.51, 6.94, 9.71], [8.08, 2.87, 4.68], [4.19, 0.02, 0.81], [1.94, 1.68, 5.65], [3.68, 2.16, 2.95], [10.59, 1.85, 1.61], [6.17, 2.55, 6.81], [7.77, 1.94, 1.85], [2.62, 8.21, 3.06], [10.92, 3.55, 4.14], [1.34, 7.56, 0.35], [7.51, 0.17, 7.94], [5.42, 10.74, 5.91], [6.82, 6.64, 1.71], [3.27, 8.78, 9.74], [1.47, 10.42, 1.18], [7.84, 10.87, 4.05], [3.45, 3.3, 7.91], [9.46, 6.17, 0.21]]}}, "density": {"method": "The volume that VASP's r²SCAN+rVV10 gave after the learned potential's quench.", "known_error": "It was 4% from the measured density (root mean square) in 45 oxide glasses and dense films.", "g_per_cm3": 2.47}, "thermal_conductivity": {"method": "Calculated by the harmonic theory of Allen and Feldman, in r²SCAN+rVV10 without spin, by our plane-wave PAW DFT code. That relaxed the cell's atoms again at its volume, to 0.003 eV/Å, and found its force constants by perturbation theory, at 500 eV and Γ. They were interpolated to 4×4×4 wavevectors, with the long-ranged forces of the Born charges. A mode's diffusivity sums its couplings to the others by the heat flux, and we gave that sum's delta function a Gaussian's standard deviation of 1.6 meV, which is four spacings of the lower half of the modes. The modes have Bose–Einstein statistics, and the structure is frozen at every temperature. Anharmonicity, the long free paths of sound waves, any electrons' heat and a film's interfaces are left out.", "known_error": "It usually reads low, and it failed its check on films. For about 55 bulk oxide glasses at room temperature, it gave a median 0.8 of the measured value, and 0.65 to 1.1 for eight in ten. About a quarter of those were measured as diffusivities, which we multiplied by our own heat capacities. For 19 oxide and nitride films the median was 0.8 too, but that range was 0.5 to 1.6, and it predicted the changes between one laboratory's films no better than assuming none. In–Zn and In–Ga–Zn oxides read 0.45 to 0.75, and no oxide of Hf or Zr could be checked. Other temperatures are nearly unchecked, and the cold values can be much lower still, as Si₃N₄'s was at 100 K.", "at_300_k_w_per_m_k": 0.909, "along_x_y_and_z_at_300_k_w_per_m_k": [0.904, 0.925, 0.898], "by_temperature_w_per_m_k": {"100 K": 0.395, "150 K": 0.586, "200 K": 0.726, "250 K": 0.831, "300 K": 0.909, "400 K": 1.02, "500 K": 1.08, "600 K": 1.12}}, "dielectric_response": {"method": "Perturbation theory in r²SCAN+rVV10 by our DFT code, on a shifted 2×2×2 mesh, with the ions' part from the harmonic modes at Γ. One soft mode can dominate that part in a cell.", "known_error": "These weren't themselves checked against measurements. In 356 oxide cells both constants were a median 2% above those of a method in VASP, whose static constant erred by about 25% against measured oxides. That one was 1.6 to 1.8 times too high for five of nine films with much La or Zr, and only 0.4 to 0.6 of the four highest measured constants, those of Nb₂O₅, SrTa₂O₆, LaLuO₃ and a bismuth borate.", "electronic_dielectric_constant": 2.5, "static_dielectric_constant": 5.2, "mean_born_charges_e": {"Al": 2.6, "N": -2.0, "O": -1.69, "Si": 3.09}}, "run_times": ["r²SCAN+rVV10 relaxation, perturbation theory with a field and Allen–Feldman sums in our DFT code (96 atoms): 338 s on 16 vCPUs (AMD EPYC)."]}